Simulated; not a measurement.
{"formula": "Hf2MnFe3", "space_group": "R-3m", "property": "surface energy and work function", "of": {"face": "(0 1 -1 2)", "termination": "half a plane of MnFe, with Hf at 0.88 Å beneath it as cut"}, "method": {"name": "r²SCAN on a slab", "program": "dft", "known_error": "In our r²SCAN tests on four faces of Fe and Ni, work functions were 0.25 to 1.0 eV too low, and Fe's mean surface energy matched measurement; other magnets' are untested."}, "notes": ["The slab was started in the crystal's magnetic order, and no other was tried at the face.", "The surface stress is rough: in our test on one face of a metal, it went from 0.8 to 1.9 N/m with the mesh and the thickness.", "The moments are sizes, for each element's outermost atoms, however deep those lie. Each is within a sphere whose radius is about 0.4 of its atom's shortest bond, so a change in that bond at the face changes the value by that alone.", "The cut leaves half of one plane on each side, and a face that ends in a whole plane can have very different values.", "The cut breaks 28.1 Hf–Fe (2.92 to 2.96 Å), 12.1 Hf–Mn (2.91 Å), 8.0 Fe–Fe (2.48 Å), 8.0 Hf–Hf (3.04 to 3.09 Å) and 8.0 Mn–Fe (2.51 Å) bonds per nm², for the two new faces together.", "The slab is bare and stoichiometric. A learned potential (PET-OMat) chose its cut and starting positions, from which r²SCAN relaxed it. A reconstruction may have been missed, and no other thickness was tried.", "The values leave out spin–orbit coupling.", "The remaining notes are on the crystal's structure and ground state.", "r²SCAN puts the magnetic metals Cr, Fe and Co too low in energy beside many of their compounds, so one that has been made can seem unstable, most of all where that element is among its competing phases.", "r²SCAN can give a metal moments that are too large, or that the real one lacks, and can choose the wrong order."], "values": {"surface_energy_J_per_m2": 2.57, "work_function_eV": 3.74, "tensile_surface_stress_averaged_over_directions_N_per_m": 1.4, "outer_atoms_move_out_from_slab_middle_A": {"Fe": -0.2, "Mn": -0.01}, "moment_within_spheres_of_topmost_atoms_μB": {"Fe": 2.69, "Mn": 3.59, "Hf": 0.57}, "their_moment_within_spheres_in_the_crystal_μB": {"Fe": 2.37, "Mn": 2.73, "Hf": 0.64}}, "structure": {"cell": {"a": 4.951, "c": 12.396}, "sites": [["Hf", "6c", 0, 0, 0.3755], ["Mn", "3a", 0, 0, 0], ["Fe", "9d", 0.5, 0, 0.5]], "relaxed_in": "r²SCAN", "starting_structure": "a calculated one from the Alexandria database", "slab": {"atoms": 36, "thickness_A": 10.6, "surface_cell": {"a": 5.02, "b": 9.9, "gamma": 90.0}}}, "ground_state": {"method": "r²SCAN", "program": "dft", "energy_above_hull_meV_per_atom": 14, "magnetic_order": "ferrimagnetic"}, "notes_on_the_results": {"notes": ["Another cut of this face gives 2.62 J/m², as the mean of its two sides.", "Another cut of this face gives 2.61 J/m², as the mean of its two sides."]}, "run_times": {"this_property": ["The learned potential PET-OMat, first guess at the structure, which DFT may not use (6 atoms): 7 s on 4 vCPUs (AMD EPYC).", "The learned potential PET-OMat, screening and relaxations of candidate slabs, 4 runs (at most 96 atoms): from 28 s (1 face) to 2.2 min (12 faces) on 16 vCPUs, summing to 4.1 min.", "r²SCAN relaxation in a fixed cell, 6 runs (spin-polarised, cell with vacuum, 5 steps): from 46 s (18 atoms, 64 k-points) to 6.4 min (36 atoms, 36 k-points) on 16 vCPUs, summing to 20 min.", "r²SCAN single point, 12 runs (spin-polarised): from 37 s (6 atoms, 1,936 k-points) to 6.2 min (36 atoms, 77 k-points, cell with vacuum) on 16 vCPUs, summing to 29 min.", "Together these used 14 vCPU-hours.", "These runs were for 6 cuts of its faces together."]}}